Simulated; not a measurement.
{"fragment": "MoO", "formula": "MoO", "face": "Mo(110)", "about": "Part of a network of reactions for the thermal atomic layer deposition of Mo on itself. The slab was cut from the crystal at rev-vdW-DF2's lattice (a = 3.149 Å), and is 6.7 Å thick, with its lowest 50% of atoms held. In rev-vdW-DF2's tests of this slab with Cl, CO and an adatom, a finer k-mesh than the energies' moved an energy of adsorption by up to 0.03 eV (1.5%), a wider cell (where the site was the same) by 0.02 eV (0.8%), and more held layers by 0.02 eV (0.9%), where the percentages are of those energies' mean size. ", "method": "Plane-wave PAW DFT. rev-vdW-DF2 made the structures and vibrations, from starts that learned potentials proposed, and r²SCAN+rVV10, optB88-vdW and RPBE are single points on those structures. optB88-vdW is close kin to rev-vdW-DF2, so their agreement shows little, and RPBE has no dispersion, so it binds large fragments too weakly. A star marks what is adsorbed. Each fragment is alone in its cell on a clean face, where a film that grows is crowded and rough. Energies are electronic, with no zero-point energy unless they say so. The slab is Mo64, with its lowest 32 atoms held, in a cell of 1.12 nm² by 22.5 Å, with a dipole correction. Its k-mesh is 2×2 shifted for structures and 3×3 for energies, which are extrapolated from a Gaussian smearing of 0.2 eV. Each energy had a search for lower electronic states. rev-vdW-DF2's also tested for a magnet, and the other methods have spin only where it found one. Free molecules and solids were relaxed in rev-vdW-DF2 too, in cells and meshes of their own, and each method has one cutoff for them and the slab. Atoms count as bonded within 1.22 times the sum of their covalent radii plus 0.1 Å, and hollows of different stacking aren't told apart. Wavenumbers are with the slab held still, so by the reduced mass the stretch of a bond to one of its atoms is too low, by up to about half where that atom is much the lighter.", "search": "The learned potential PET-MAD relaxed 40 starts, which were made by docking it at random sites. It then tried 16 changes to the lowest. Another learned potential relaxed 48 more starts. DFT relaxed 4 of the proposed structures.", "known_errors": ["Against 9 binding energies of H, O and small molecules on Ru, Rh and Ir, derived from measurements, the mean absolute error was 0.33 eV (29% of the mean size) in rev-vdW-DF2, 0.49 (43%) in r²SCAN+rVV10, 0.33 (29%) in optB88-vdW and 0.29 (25%) in RPBE. In rev-vdW-DF2, all of them were too strong. RPBE's error is mostly that of NH₃ and two alkanes, which it binds too weakly or not at all. In rev-vdW-DF2, 7 differences between them of over 0.2 eV (0.61 on average) were 25% off, and 100% had the right sign. So rev-vdW-DF2 missed our pass mark (0.2 eV and 25%, with differences under 50% off and 85% right in sign). Trends between faces are barely tested. No measured case had a halogen, a precursor or a large ligand, or was on Mo or a compound.", "In all 26 whole reactions that were checked against tabulated enthalpies (of metal halides, carbonyls and RuO₄), all four methods put the way from the gaseous precursor to the film too far uphill, by a mean 1.6 to 1.9 eV a molecule (47% to 57% of the mean size). Their spread doesn't show this error, and how it's shared among the steps is unknown.", "A random 75 early fragments were searched again, about three times as hard and from another seed. In rev-vdW-DF2 that found a state over 0.1 eV lower (3% of a mean formation energy) in 6 of them, by at most 0.8 eV. The larger ones among them had had about 50 to 65 starts on PET-MAD, where later ones have 112."], "first_starts_that_became_something_else_on_PET-MAD": {"Mo* + O*": 6}, "formation_energy_eV": {"reaction": "Mo(solid) + H2O(g) → MoO* + H2(g)", "rev-vdW-DF2": -0.24, "r²SCAN+rVV10": -0.28, "optB88-vdW": -0.41, "RPBE": 0.12, "range": "0.53 eV, 202% of their mean size (0.17 eV without RPBE)", "signs": "differ, but only by RPBE's"}, "in_rev-vdW-DF2": {"bonded": "Mo to 4 Mo; O to 3 Mo", "bonds_to_the_slab_Å": {"Mo1–Mo(s)": [2.4, 2.43, 2.77, 2.9], "O2–Mo(s)": [2.12, 2.12, 2.16]}, "own_bonds_Å": {"Mo1–O2": 2.17}, "bader_charge_e": -0.9, "bader_charges_e": {"Mo1": 0.22, "O2": -1.12}, "work_function_eV": {"clean": 4.84, "with_it": 4.48}, "d_band_centre_of_the_bonded_atoms_when_clean_eV": -0.21, "largest_move_of_a_slab_atom_Å": 0.14, "wavenumbers_cm-1": "85 133 216 305 339 441", "poses_and_their_eV_above_it_on_the_structures_mesh": [["Mo to 4 Mo; O to 3 Mo", 0.0], ["Mo to 4 Mo; O to 1 Mo", 0.34], ["Mo to 3 Mo; O to 1 Mo", 0.57]], "structure_Å": "Mo1 0.00 0.00 1.82; O2 -2.10 -0.31 1.39; Mo(s) -0.89 -1.33 -0.02; Mo(s) -1.90 1.37 0.12; Mo(s) 1.79 -1.23 0.10; Mo(s) 0.88 1.35 0.03; Mo(s) -3.63 -1.16 0.11"}, "run_times": ["a search for a fragment's poses with the learned potential PET-MAD (66 atoms): 98 s on 16 vCPUs (AMD EPYC).", "relaxations with a learned potential, and not DFT (66 atoms): 3 s on one shared H100.", "rev-vdW-DF2 relaxation of a slab, 5 runs (64 to 66 atoms): 29 to 96 s each on 16 vCPUs (AMD EPYC).", "rev-vdW-DF2 single point on a slab, with a search for lower electronic states, 3 runs (64 to 66 atoms): 19 to 244 s each on 16 vCPUs (AMD EPYC).", "r²SCAN+rVV10 single point on a slab, with a search for lower electronic states, 2 runs (64 to 66 atoms): 123 to 140 s each on 16 vCPUs (AMD EPYC).", "optB88-vdW single point on a slab, with a search for lower electronic states, 2 runs (64 to 66 atoms): 36 to 37 s each on 16 vCPUs (AMD EPYC).", "RPBE single point on a slab, with a search for lower electronic states, 2 runs (64 to 66 atoms): 25 to 32 s each on 16 vCPUs (AMD EPYC).", "rev-vdW-DF2 force constants of an adsorbate by finite differences in the DFT code (66 atoms): 133 s on 16 vCPUs (AMD EPYC)."]}